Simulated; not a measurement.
{"formula": "Li3Ce2PaSe6", "space_group": "C2/m", "property": "orbital make-up of the electronic states", "method": {"name": "r²SCAN, with Löwdin's projections of the states", "program": "our DFT code", "known_error": "In our tests on 61 crystals, our DFT code and VASP agreed within 0.05 eV on a centre and 1 point on a share nine times in ten, but another choice of orbitals often changes a share by 10 to 60% of itself, and typically moves a centre by 0.1 eV, or by 0.3 for an early metal's d and 0.7 for a metal's p."}, "notes": ["Our DFT code projects the states on free atoms' orbitals, made orthogonal by Löwdin's method, and our own script averages over energy, so counts and shares are approximate.", "A shell's centre is the mean energy of the middle 80% of its filled states, over all its element's atoms, and its marks are the means around their 10% and 90% points. Its count includes its share of the bonds, so a formally empty shell has one too.", "Energies are from the Fermi level, and states are counted down to −12 eV, or −17 for Ce 5d, Pa 6d and Se 4p. A shell may have gaps between its marks, so its centre is a mean and needn't be a level. Weight in a distant band can pull a mark far out, and the centre too.", "In reality the 5f states of Pa are much changed by spin–orbit coupling and by correlation, which are left out, so their figures are only a rough guide.", "Densities of states are of both spins, and are converged to about 5%, except beside narrow peaks and in dips. Those at the Fermi level are averaged over about 0.1 eV, so beside a steep edge they take in its tail.", "The rest of the states lies in shells that aren't named, such as most elements' outer s, or in no orbital, as between the atoms. Most metals' empty p shells aren't projected on, so their neighbours' counts and shares take in part of that weight.", "The d shells of Ce and Pa are wide enough to take in part of the neighbours' states, so their weight in the filled states and at the Fermi level can be too high.", "These states are calculated without spin–orbit coupling, which would split Ce 4f and Se 4p.", "The remaining notes are on the crystal's structure and ground state.", "Few compounds of Pa have been made, so a missing competing phase is likelier than usual.", "r²SCAN leaves the 4f electron of trivalent Ce at the Fermi level, which can make an insulator a metal. A partly filled 4f shell has several states in r²SCAN, and a calculation can end in one that is up to 0.1 eV per atom above the lowest.", "A partly filled 5f shell has several states in r²SCAN, and a calculation can end in one that is up to 0.1 eV per atom above the lowest, with another gap and another ranking of the magnetic orders.", "r²SCAN puts the filled 5f levels of protactinium too high and the empty ones too low, which can close a gap.", "r²SCAN can give a metal moments that are too large, or that the real one lacks, and can choose the wrong order."], "caution": "The crystal's structure or ground state is in some doubt; see the notes after the results.", "values": {"filled_shells": {"Ce 5d": {"electrons_per_atom": 1.8, "centre_eV": null, "lower_mark_eV": null, "upper_mark_eV": -1.9}, "Ce 4f": {"electrons_per_atom": 1.3, "centre_eV": -0.85, "lower_mark_eV": -2.7, "upper_mark_eV": -0.4}, "Pa 6d": {"electrons_per_atom": 2.3, "centre_eV": null, "lower_mark_eV": null, "upper_mark_eV": -2.8}, "Pa 5f": {"electrons_per_atom": 1.9, "centre_eV": -1.13, "lower_mark_eV": -3.6, "upper_mark_eV": 0.0}, "Se 4p": {"electrons_per_atom": 4.7, "centre_eV": -3.86, "lower_mark_eV": -5.0, "upper_mark_eV": -2.9}}, "states_at_the_fermi_level_per_eV_per_atom": 0.45, "mean_states_per_eV_per_atom_in_ranges_from_the_fermi_level": {"−1.5 to 0 eV": 0.22, "−0.3 to 0 eV": 0.28, "0 to 0.3 eV": 0.84, "0 to 1.5 eV": 1.95}, "shares_at_the_fermi_level_percent": {"Pa 5f": 36, "Ce 5d": 23, "Ce 4f": 22, "Pa 6d": 10, "Se 4p": 5, "the rest": 4}, "states_at_the_fermi_level_per_eV_per_atom_of_its_element": {"Ce 5d": 0.62, "Ce 4f": 0.59, "Pa 6d": 0.54, "Pa 5f": 1.95, "Se 4p": 0.044}}, "structure": {"cell": {"a": 7.293, "b": 12.631, "c": 6.97, "beta": 110.38}, "sites": [["Li", "2a", 0, 0, 0], ["Li", "4g", 0, 0.339, 0], ["Ce", "4h", 0, 0.1683, 0.5], ["Pa", "2d", 0, 0.5, 0.5], ["Se", "4i", 0.2595, 0, 0.7561], ["Se", "8j", 0.2494, 0.3384, 0.761]], "relaxed_in": "r²SCAN", "starting_structure": "a calculated one from the Alexandria database"}, "ground_state": {"method": "r²SCAN", "program": "our DFT code", "energy_above_hull_meV_per_atom": 31, "magnetic_order": "antiferromagnetic"}, "notes_on_the_results": {"notes": ["Part of Ce 5d lies far down, among the s bands, which pull its lower mark down to −11.8 eV, and can pull its centre too, which comes out at −4.59 eV, so neither is given as a value.", "Part of Pa 6d lies far down, among the s bands, which pull its lower mark down to −13.9 eV, and can pull its centre too, which comes out at −5.27 eV, so neither is given as a value.", "Within 1.5 eV of the Fermi level the density of states, per eV and atom and averaged over about 0.1 eV, is highest (4.05) at +1.30 eV. Unaveraged, it is under 0.002, as in a gap or a very light band, from about −2.51 to −0.81 eV.", "The remaining notes are on the crystal's structure and ground state.", "The ground state's moments on protactinium are the spins alone, without the orbital moments that spin–orbit coupling brings. The real moments on protactinium, and their order, may be quite different, or they may vanish.", "In its magnetic order, a distortion shifts atoms by up to 0.02 Å, which is averaged out in the structure that is given."]}, "run_times": {"this_property": ["Our DFT code, r²SCAN single point with density of states (24 atoms, 90 k-points, 540-point k-mesh for the density of states, spin-polarised): 11 min on 32 vCPUs (Intel Xeon)."]}}